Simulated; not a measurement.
{"formula": "Mg17AuAl11", "space_group": "Cm", "property": "electric field gradients and quadrupole couplings", "method": {"name": "r²SCAN", "program": "dft", "known_error": "These runs use's own PAW data, which differ from the ground state's."}, "notes": ["The gradients are for atoms at rest. Vzz is the tensor's principal value of largest size. A coupling is the size of eQVzz/h, for the isotope's tabulated quadrupole moment Q (Stone, IAEA, INDC(NDS)-0833, 2021). A site's number counts its element's sites in the structure's order.", "Spin–orbit coupling is left out, which can move the gradients at and beside Au. In our tests it moved some heavy elements' by next to nothing, and Bi's in Bi₂Se₃ by over half."], "caution": "Some of these results are doubtful; see the notes after them.", "values": {"sites": {"Mg1": {"Vzz_1e21_V_per_m2": -0.06, "asymmetry": 0.68, "isotope": "25Mg", "quadrupole_coupling_size_MHz": 0.308, "highest_NQR_line_MHz": 0.086}, "Mg2": {"Vzz_1e21_V_per_m2": 0.23, "asymmetry": 0.2, "isotope": "25Mg", "quadrupole_coupling_size_MHz": 1.11, "highest_NQR_line_MHz": 0.33}, "Mg3": {"Vzz_1e21_V_per_m2": -0.92, "asymmetry": 0.54, "isotope": "25Mg", "quadrupole_coupling_size_MHz": 4.41, "highest_NQR_line_MHz": 1.26}, "Mg4": {"Vzz_1e21_V_per_m2": 0.37, "asymmetry": 0.12, "isotope": "25Mg", "quadrupole_coupling_size_MHz": 1.8, "highest_NQR_line_MHz": 0.539}, "Mg5": {"Vzz_1e21_V_per_m2": -0.6, "asymmetry": 0.77, "isotope": "25Mg", "quadrupole_coupling_size_MHz": 2.9, "highest_NQR_line_MHz": 0.797}, "Mg6": {"Vzz_1e21_V_per_m2": -0.55, "asymmetry": 0.68, "isotope": "25Mg", "quadrupole_coupling_size_MHz": 2.66, "highest_NQR_line_MHz": 0.741}, "Mg7": {"Vzz_1e21_V_per_m2": 0.4, "asymmetry": 0.61, "isotope": "25Mg", "quadrupole_coupling_size_MHz": 1.93, "highest_NQR_line_MHz": 0.544}, "Mg8": {"Vzz_1e21_V_per_m2": 0.48, "asymmetry": 0.8, "isotope": "25Mg", "quadrupole_coupling_size_MHz": 2.33, "highest_NQR_line_MHz": 0.636}, "Mg9": {"Vzz_1e21_V_per_m2": 0.34, "asymmetry": 0.27, "isotope": "25Mg", "quadrupole_coupling_size_MHz": 1.63, "highest_NQR_line_MHz": 0.483}, "Mg10": {"Vzz_1e21_V_per_m2": 0.47, "asymmetry": 0.7, "isotope": "25Mg", "quadrupole_coupling_size_MHz": 2.25, "highest_NQR_line_MHz": 0.626}, "Mg11": {"Vzz_1e21_V_per_m2": 0.53, "asymmetry": 0.94, "isotope": "25Mg", "quadrupole_coupling_size_MHz": 2.57, "highest_NQR_line_MHz": 0.686}, "Au": {"Vzz_1e21_V_per_m2": 3.94, "asymmetry": 0.46, "Vzz_axis": "along b", "isotope": "197Au", "quadrupole_coupling_size_MHz": 52.1, "highest_NQR_line_MHz": 26.9}, "Al1": {"Vzz_1e21_V_per_m2": -0.66, "asymmetry": 0.88, "isotope": "27Al", "quadrupole_coupling_size_MHz": 2.34, "highest_NQR_line_MHz": 0.63}, "Al2": {"Vzz_1e21_V_per_m2": -0.27, "asymmetry": 0.46, "isotope": "27Al", "quadrupole_coupling_size_MHz": 0.944, "highest_NQR_line_MHz": 0.273}, "Al3": {"Vzz_1e21_V_per_m2": 0.3, "asymmetry": 0.83, "isotope": "27Al", "quadrupole_coupling_size_MHz": 1.06, "highest_NQR_line_MHz": 0.289}, "Al4": {"Vzz_1e21_V_per_m2": -0.26, "asymmetry": 0.9, "isotope": "27Al", "quadrupole_coupling_size_MHz": 0.915, "highest_NQR_line_MHz": 0.246}, "Al5": {"Vzz_1e21_V_per_m2": 0.35, "asymmetry": 0.78, "isotope": "27Al", "quadrupole_coupling_size_MHz": 1.24, "highest_NQR_line_MHz": 0.34}, "Al6": {"Vzz_1e21_V_per_m2": -0.55, "asymmetry": 0.67, "isotope": "27Al", "quadrupole_coupling_size_MHz": 1.93, "highest_NQR_line_MHz": 0.54}}}, "structure": {"cell": {"a": 10.43, "b": 14.712, "c": 9.031, "beta": 125.21}, "sites": [["Mg", "2a", 0, 0, 0], ["Mg", "2a", 0.002, 0, 0.6559], ["Mg", "2a", 0.322, 0, 0.7162], ["Mg", "2a", 0.3452, 0, 0.3434], ["Mg", "2a", 0.6079, 0, 0.2948], ["Mg", "4b", 0.0165, 0.3022, 0.3183], ["Mg", "4b", 0.0445, 0.3599, 0.0015], ["Mg", "4b", 0.2016, 0.1994, 0.6856], ["Mg", "4b", 0.3284, 0.3283, 0.0016], ["Mg", "4b", 0.3439, 0.3413, 0.4012], ["Mg", "4b", 0.4494, 0.1548, 0.6083], ["Au", "2a", 0.6348, 0, 0.8271], ["Al", "2a", 0.8136, 0, 0.1802], ["Al", "4b", 0.0935, 0.0925, 0.3674], ["Al", "4b", 0.1845, 0.1829, 0.1859], ["Al", "4b", 0.2273, 0.4087, 0.6398], ["Al", "4b", 0.2775, 0.0905, 0.0006], ["Al", "4b", 0.498, 0.3167, 0.8147]], "relaxed_in": "r²SCAN", "starting_structure": "a calculated one from the Materials Project"}, "ground_state": {"method": "r²SCAN", "program": "dft", "energy_above_hull_meV_per_atom": 5, "magnetic_order": "none"}, "notes_on_the_results": {"notes": ["At Au, a coarser mesh of k-points changes the gradient by 13%.", "By Löwdin's projections in the DFT code, Au's d orbitals hold 9.71 electrons, and dxy + dx²−y² − (dxz + dyz)/2 − dz² is −0.02, with z along the axis of Vzz. These counts move charge from anions to cations, so they compare only between sites with like neighbours, and to about 0.03 electron. A positive imbalance makes Vzz more positive, but uneven p orbitals, which aren't counted, often outweigh it.", "The gradient at Au is less sure than the known error says. Those of linear gold(I) were 11 to 38% too small, and those of square-planar gold(III) up to 1.9 mm/s off, most of all where the measured one is near zero.", "At Mg1, Mg2, Mg3, Mg4, Mg5, Mg6, Mg7, Mg8, Mg9, Mg10, Mg11, Al1, Al2, Al3, Al4, Al5 and Al6, a coarser mesh of k-points may change the gradient by up to a quarter, or by 0.04 × 10²¹ V/m² where it is small.", "Where the asymmetry is near 1, Vzz's sign and axis say little."]}, "run_times": {"this_property": ["r²SCAN single point with electric field gradients (29 atoms, 192 k-points): 5.7 min on 4 vCPUs (Intel Xeon).", "r²SCAN single point with electric field gradients on a coarser k-mesh as a check (29 atoms, 96 k-points): 32 s on 4 vCPUs (AMD EPYC).", "r²SCAN single point (29 atoms, 180 k-points): 49 s on 16 vCPUs (AMD EPYC).", "Together these used 38 vCPU-minutes."]}}